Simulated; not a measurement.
{"series": "Selective deposition: each precursor, with no inhibitor, on two surfaces. The first is bare Ru(0001), and the second is amorphous HfO₂ with 6.7 OH per nm²", "what_changes": "the precursor", "about": "These values are gathered from the members' own records, and the series may have further members that aren't given here. A pair of members is compared in the methods that have both. The methods disagree on it if two put it in opposite orders, each by more than any stated margin, and it's otherwise too close to tell if one is within that margin. Signs are counted likewise. A percentage is null where the mean size is within the margin. Agreement between methods doesn't show that they're right.", "quantities": [{"quantity": "log₁₀ of the precursor's uptake on the first surface over that on the second, at 250 °C", "methods_and_checks": ["Plane-wave PAW DFT, on periodic slabs. Learned potentials quenched any glass and proposed the poses and paths, and r²SCAN+rVV10 refined the lowest, so it gives the structures, bond lengths and charges. The other functionals' energies are single points on those structures, with hybrids only where the slab has a gap. A lower pose or path may exist, and only a few sorts of first reaction were searched. Rates are by transition-state theory, with the precursor at 10 Pa, and some vibrations only estimated. They can't exceed the collisions, so methods that reach that limit agree whatever their barriers. The precursor's uptake is how often an empty site gains it for at least a second. Where the bound molecule stays that long, every collision is assumed to count, less any that a calculated saddle before that state turns back. Otherwise it's the collisions times the chance of its likeliest reaction that leaves its central atom there. It has a range where a product can fall back or carry that atom off, or where the whole molecule, if it ignored its neighbours, would fill most sites but leaves within a second, as the further step that uses that state up takes a second or no time. Where r²SCAN+rVV10 has a by-product leave within that second, its calculated exit is the further step, and gives no range. A method that gives a member such a range has no value for it, so the tallies leave it out, and can overstate the agreement. An H that splits off on a metal is assumed not to return. rev-vdW-DF2 and optB88-vdW are close kin, so their agreement shows little. A star marks what is bound to the surface, and ·H a molecule or ligand that has taken up a hydrogen. This method's transition states missed our check against measurements: r²SCAN+rVV10 put 18 of 19, mostly of small molecules on silicon and metals, lower against the gas than experiments do, and was off by 0.38 eV on average (76% of their mean size, or 3.7 decades in a rate at 250 °C), and rev-vdW-DF2 by 0.30 eV (59%). A second check judged r²SCAN+rVV10's mean errors by pass marks that we fixed beforehand. Its measurements are mostly of small molecules, and its desorptions mostly of weakly bound ones, near 200 K. The 55 free-energy barriers to desorption from metals were 22% off, mostly too high, which passes, but is no better than guessing one value for all (rev-vdW-DF2 was 30% off, mostly too low, and misses). Without Au and Ag r²SCAN+rVV10's error is 32%, which would miss. The 31 on bare oxides and graphite were 18% off, which passes (rev-vdW-DF2 was 29% off, and misses). The 20 prefactors of desorption were 1.5 decades off, mostly too high, which only just passes, but is no better than guessing one value for all. The 16 free-energy barriers to a first reaction on metals were 26% off, mostly too low, which misses (rev-vdW-DF2 was 26% off, mostly too low, and misses). The 14 free-energy barriers to a layer's decomposition on metals were 51% off, mostly too high, which misses, and is no better than guessing one value for all (rev-vdW-DF2 was 50% off, and misses). The worst was four times too high, in a perfect layer that left its fragments no free site, and 3 more layers gave no value. The 10 chances that a precursor reacts at a collision were 4.2 decades off, too high in 8, which misses, and is no better than guessing one value for all (rev-vdW-DF2 was 4.0 decades off, too high in 8, and misses). About half of those references are our estimates from the dose that saturates a face, whereas the calculation is for its best site. The 12 chances that H₂ or CH₄ reacts at a collision with a metal were 1.6 decades off, too high in 12, which passes (rev-vdW-DF2 was 1.0 decades off, too high in 10, and passes). The 43 full layers' densities were 27% off, which misses. On metals the outcome was right for 42 of 43 molecules that react on heating, and 18 of 27 that leave whole, which misses. Another 5 of its slowest cases hadn't ended. No rate was checked for a precursor of Mo, Ru or Hf, on a native oxide, or for any precursor on a layer. Such calculations failed our test of whether they predict a measured selectivity. A kinetic rule, which we fixed beforehand, turned their energies into a call of growth on one surface, on the other, or with no selectivity. It was right for 22 of 50 published cases (44%), where always saying “no selectivity” is right for 25. Of the 25 selective cases it got 6 and had 3 backwards, and it called 9 of the other 25 selective. Where all the functionals agreed it was right for 19 of 38. On 24 further cases it got 11, as does that same guess. This tests the slabs, the energies and that rule together, and says nothing of any one energy's accuracy. The simpler comparisons of rates that are given here weren't tested themselves, and neither they nor the methods' agreement should be read as a forecast of whether or where a film grows. Each surface is one small, ideal patch, which is taken to stay as it is. A rate is that of the most reactive site that was found, however scarce, so a face with few such sites can seem as reactive as one with many. Steps, grain boundaries, dirt, later reactions, the precursor's decomposition in the gas and the growth of nuclei are left out, so a ratio of first steps' rates isn't a film's selectivity."], "members": [{"member": "Hf(MeCp)₂Me₂ [dimethylbis(methylcyclopentadienyl)hafnium]", "note": "By r²SCAN+rVV10, on Ru(0001) the precursor binds by 3.0 eV and stays, and is assumed to be taken up at every collision, which is an upper limit, as any barrier on its way in is left out. On Ru(0001) its bound state already has a bond far longer than in the gas, and so is partly reacted. On HfO₂ the precursor is taken up by reacting (O–H* + Hf(MeCp)₂Me₂ → O–Hf(MeCp)₂Me* + CH₄), at very roughly 10^2 s⁻¹. On HfO₂ the top is approximate, so the rate is rough. On HfO₂ part of that reaction's way has no calculated top, so the rate may be too high. Its calculated uptake is at least tenfold faster on Ru(0001) by all 3 methods. It's over 1 s⁻¹ on both by r²SCAN+rVV10 and optB88-vdW. Its binding on Ru(0001) has these doubts. The bound molecule has a bond far longer than in the gas (Hf–C, by 60%), so it's only loosely called whole. Its binding, and the barriers that count from it, are those of a molecule that has already opened or partly come apart. Its binding on HfO₂ has these doubts. The bound molecule comes within 2.6 Å of its periodic image, so its energy includes that contact. Its reaction on HfO₂ has these doubts. Its top is the highest structure on the lowest way through all that DFT's search calculated, and may be no true saddle. ", "r²SCAN+rVV10": 2.5, "rev-vdW-DF2": 4.8, "optB88-vdW": 1.8}, {"member": "Hf(NEtMe)₄ [tetrakis(ethylmethylamido)hafnium]", "note": "By r²SCAN+rVV10, on Ru(0001) the precursor binds by 3.9 eV and stays, and is assumed to be taken up at every collision, which is an upper limit, as any barrier on its way in is left out. On HfO₂ the precursor is taken up by reacting (O–H* + Hf(NEtMe)₄ → O–Hf(NEtMe)₃* + HNEtMe), at about 10^4 s⁻¹. Its calculated uptake is within tenfold on the two by all 3 methods. It's over 1 s⁻¹ on both by all 3 methods. Its binding on Ru(0001) has these doubts. The bound molecule comes within 2.4 Å of its periodic image, so its energy includes that contact. Its binding on HfO₂ has these doubts. The bound molecule comes within 2.6 Å of its periodic image, so its energy includes that contact. The face has rearranged under the bound molecule, in that 1 of its Hf–O bonds parted. The binding includes that, and no barrier to it was searched for. Its reaction on HfO₂ has these doubts. On its path the molecule comes near its periodic image, so the values include that contact.", "r²SCAN+rVV10": 0.0, "rev-vdW-DF2": 0.0, "optB88-vdW": 0.0}, {"member": "Hf(NMe₂)₄ [tetrakis(dimethylamido)hafnium]", "note": "By r²SCAN+rVV10, on Ru(0001) the precursor binds by 4.0 eV and stays, and is assumed to be taken up at every collision, which is an upper limit, as any barrier on its way in is left out. On HfO₂ the precursor is taken up by reacting (O–H* + Hf(NMe₂)₄ → O–Hf(NMe₂)₃* + HNMe₂), at about 10^4 s⁻¹. Its calculated uptake is within tenfold on the two by all 3 methods. It's over 1 s⁻¹ on both by all 3 methods. Its binding on Ru(0001) has these doubts. The bound molecule comes within 2.8 Å of its periodic image, so its energy includes that contact. Its binding on HfO₂ has these doubts. The face has rearranged under the bound molecule, in that 1 of its Hf–O bonds parted. The binding includes that, and no barrier to it was searched for. Its reaction on HfO₂ has these doubts. Another proposed path, which might be lower, came to nothing in DFT.", "r²SCAN+rVV10": 0.0, "rev-vdW-DF2": 0.0, "optB88-vdW": 0.0}, {"member": "Hf(NO₃)₄ [tetrakis(nitrato)hafnium]", "note": "By r²SCAN+rVV10, on Ru(0001) the precursor is taken up by reacting (Hf(NO₃)₄ → HfN₄O₁₁* + O*, in which further bonds part too), at about 10^4 s⁻¹. On Ru(0001) DFT didn't search for a barrier on the way to that path's start, so the rate may be too high. On HfO₂ the precursor binds by 2.5 eV and stays, and is assumed to be taken up at every collision, which is an upper limit, as any barrier on its way in is left out. Its calculated uptake is within tenfold on the two by all 3 methods. It's over 1 s⁻¹ on both by all 3 methods. Its binding on Ru(0001) has these doubts. No bound state of the whole molecule was found, as the poses that DFT relaxed reacted. Its reaction on Ru(0001) has these doubts. Bonds other than its own changed too, and the energies include that. Its binding on HfO₂ has these doubts. The lowest pose, at -2.86 eV in r²SCAN+rVV10, has one of the molecule's own bonds open. It isn't taken as the bound molecule, as a reaction's path opens such a bond on its way. That can be easy, and a molecule that settles in that pose is held more firmly, and may face higher barriers, than is given. No result was reached for scission of its Hf–NO₃ bond, which might be fast.", "r²SCAN+rVV10": 0.0, "rev-vdW-DF2": 0.0, "optB88-vdW": 0.0}, {"member": "Hf(OiPr)₄ [tetraisopropoxohafnium]", "note": "By r²SCAN+rVV10, on Ru(0001) the precursor binds by 3.5 eV and stays, and is assumed to be taken up at every collision, which is an upper limit, as any barrier on its way in is left out. On HfO₂ the precursor binds by 3.5 eV and stays, and is assumed to be taken up at every collision, which is an upper limit, as any barrier on its way in is left out. Its calculated uptake is within tenfold on the two by all 3 methods. It's over 1 s⁻¹ on both by all 3 methods.", "r²SCAN+rVV10": 0.0, "rev-vdW-DF2": 0.0, "optB88-vdW": 0.0}, {"member": "Hf(OtBu)₄ [tetrakis(tert-butoxo)hafnium]", "note": "By r²SCAN+rVV10, on Ru(0001) the precursor binds by 2.9 eV and stays, and is assumed to be taken up at every collision, which is an upper limit, as any barrier on its way in is left out. On HfO₂ the precursor is taken up by reacting (O–H* + Hf(OtBu)₄ → O–Hf(OtBu)₃* + tBuOH), at about 10^4 s⁻¹. Its calculated uptake is within tenfold on the two by all 3 methods. It's over 1 s⁻¹ on both by all 3 methods. Its reaction on HfO₂ has these doubts. A neighbouring proton served, and at the path's end its group hasn't got the reacting group's own in return.", "r²SCAN+rVV10": 0.0, "rev-vdW-DF2": 0.0, "optB88-vdW": 0.0}, {"member": "HfCl₄ [hafnium tetrachloride]", "note": "By r²SCAN+rVV10, on Ru(0001) the precursor binds by 2.9 eV and stays, and is assumed to be taken up at every collision, which is an upper limit, as any barrier on its way in is left out. On HfO₂ the precursor binds by 2.8 eV and stays, and is assumed to be taken up at every collision, which is an upper limit, as any barrier on its way in is left out. Its calculated uptake is within tenfold on the two by all 3 methods. It's over 1 s⁻¹ on both by all 3 methods.", "r²SCAN+rVV10": 0.0, "rev-vdW-DF2": 0.0, "optB88-vdW": 0.0}, {"member": "HfCp(OMe)₃ [(cyclopentadienyl)trimethoxohafnium]", "note": "By r²SCAN+rVV10, on Ru(0001) the precursor binds by 3.0 eV and stays, and is assumed to be taken up at every collision, which is an upper limit, as any barrier on its way in is left out. On HfO₂ the precursor binds by 2.9 eV and stays, and is assumed to be taken up at every collision, which is an upper limit, as any barrier on its way in is left out. Its calculated uptake is within tenfold on the two by all 3 methods. It's over 1 s⁻¹ on both by all 3 methods.", "r²SCAN+rVV10": 0.0, "rev-vdW-DF2": 0.0, "optB88-vdW": 0.0}, {"member": "HfCpCl₃ [trichloro(cyclopentadienyl)hafnium]", "note": "By r²SCAN+rVV10, on Ru(0001) the precursor binds by 3.6 eV and stays, and is assumed to be taken up at every collision, which is an upper limit, as any barrier on its way in is left out. On Ru(0001) its bound state already has a bond far longer than in the gas, and so is partly reacted. On HfO₂ the precursor binds by 2.4 eV and stays, and is assumed to be taken up at every collision, which is an upper limit, as any barrier on its way in is left out. Its calculated uptake is within tenfold on the two by all 3 methods. It's over 1 s⁻¹ on both by all 3 methods. Its binding on Ru(0001) has these doubts. The bound molecule has a bond far longer than in the gas (Hf–C, by 104%), so it's only loosely called whole. Its binding, and the barriers that count from it, are those of a molecule that has already opened or partly come apart.", "r²SCAN+rVV10": 0.0, "rev-vdW-DF2": 0.0, "optB88-vdW": 0.0}, {"member": "HfI₄ [hafnium tetraiodide]", "note": "By r²SCAN+rVV10, on Ru(0001) the precursor binds by 5.7 eV and stays, and is assumed to be taken up at every collision, which is an upper limit, as any barrier on its way in is left out. On HfO₂ the precursor binds by 2.9 eV and stays, and is assumed to be taken up at every collision, which is an upper limit, as any barrier on its way in is left out. Its calculated uptake is within tenfold on the two by all 3 methods. It's over 1 s⁻¹ on both by all 3 methods.", "r²SCAN+rVV10": 0.0, "rev-vdW-DF2": 0.0, "optB88-vdW": 0.0}, {"member": "MoO₂Cl₂ [dichlorodioxomolybdenum]", "note": "By r²SCAN+rVV10, on Ru(0001) the precursor binds by 3.7 eV and stays, and is assumed to be taken up at every collision, which is an upper limit, as any barrier on its way in is left out. On Ru(0001) its bound state already has a bond far longer than in the gas, and so is partly reacted. On HfO₂ the precursor is taken up by reacting (O–H* + MoO₂Cl₂ → O–MoO₂Cl* + HCl), at very roughly 10^4 s⁻¹. On HfO₂ the top is approximate, so the rate is rough. Its calculated uptake is within tenfold on the two by all 3 methods. It's over 1 s⁻¹ on both by all 3 methods. Its binding on Ru(0001) has these doubts. The bound molecule has a bond far longer than in the gas (Mo–Cl, by 22%), so it's only loosely called whole. Its binding on HfO₂ has these doubts. D3's coefficients for Mo switch near these structures, by a step of about 0.09 eV for each such atom, so HSE06-D3(BJ)'s values are less sure. Its reaction on HfO₂ has these doubts. Its top is a saddle that a separate search of ours found, and wasn't converged again here.", "r²SCAN+rVV10": 0.0, "rev-vdW-DF2": 0.0, "optB88-vdW": 0.0}, {"member": "Ru(C₆H₆)(chd) [(benzene)(1,3-cyclohexadiene)ruthenium]", "note": "By r²SCAN+rVV10, on Ru(0001) the precursor binds by 4.0 eV and stays, and is assumed to be taken up at every collision, which is an upper limit, as any barrier on its way in is left out. On Ru(0001) its bound state already has a bond far longer than in the gas, and so is partly reacted. On HfO₂ the precursor is taken up by reacting (O–H* + Ru(C₆H₆)(chd) → O–Ru(C₆H₆)(chd·H)*), at about 10^-9 s⁻¹, or at about 10^-2 s⁻¹ if that product, which can fall back, is used up at once. On HfO₂ that reaction may have an easier way than the one that is given, so the rate may be too low. Its calculated uptake is at least tenfold faster on Ru(0001) by all 3 methods. Its binding on Ru(0001) has these doubts. The bound molecule comes within 2.1 Å of its periodic image, so its energy includes that contact. The bound molecule has a bond far longer than in the gas (Ru–C, by 113%), so it's only loosely called whole. Its binding, and the barriers that count from it, are those of a molecule that has already opened or partly come apart. Its binding on HfO₂ has these doubts. "}, {"member": "Ru(EtCp)(NC₄H₄) [(ethylcyclopentadienyl)(pyrrolyl)ruthenium]", "note": "By r²SCAN+rVV10, on Ru(0001) the precursor binds by 4.4 eV and stays, and is assumed to be taken up at every collision, which is an upper limit, as any barrier on its way in is left out. On Ru(0001) its bound state already has a bond far longer than in the gas, and so is partly reacted. On HfO₂ the precursor is taken up by reacting (O–H* + Ru(EtCp)(NC₄H₄) → O–Ru(EtCp)* + pyrrole), at about 10^-1 s⁻¹, or at about 10^4 s⁻¹ if the whole molecule, which fills most sites but leaves within a second, is used up at once. On HfO₂ that uptake is an empty site's, but most sites hold the whole molecule, and so react at about 10^-4 s⁻¹. On HfO₂ part of that reaction's way has no calculated top, so the rate may be too high. Its calculated uptake is left undecided between the two by r²SCAN+rVV10 and optB88-vdW, but at least tenfold faster on Ru(0001) by rev-vdW-DF2. It's over 1 s⁻¹ on both by optB88-vdW. Its binding on Ru(0001) has these doubts. The bound molecule comes within 2.4 Å of its periodic image, so its energy includes that contact. The bound molecule has a bond far longer than in the gas (Ru–C, by 99%), so it's only loosely called whole. Its binding, and the barriers that count from it, are those of a molecule that has already opened or partly come apart. Its reaction on HfO₂ has these doubts. Its rate, and any one energy for its whole equation, let the by-product leave as the product takes its settled form, which has more bonds to the face. No barrier to that was searched for, so the rate is an upper limit.", "rev-vdW-DF2": 6.7}, {"member": "Ru(EtCp)(dmpd) [(2,4-dimethylpentadienyl)(ethylcyclopentadienyl)ruthenium]", "note": "By r²SCAN+rVV10, on Ru(0001) the precursor binds by 3.2 eV and stays, and is assumed to be taken up at every collision, which is an upper limit, as any barrier on its way in is left out. On Ru(0001) its bound state already has a bond far longer than in the gas, and so is partly reacted. On HfO₂ the precursor is taken up by reacting (O–H* + Ru(EtCp)(dmpd) → O–Ru(EtCp)* + Hdmpd), at about 10^-2 s⁻¹. Its calculated uptake is at least tenfold faster on Ru(0001) by all 3 methods. Its binding on Ru(0001) has these doubts. The bound molecule comes within 2.5 Å of its periodic image, so its energy includes that contact. The bound molecule has a bond far longer than in the gas (Ru–C, by 100%), so it's only loosely called whole. Its binding, and the barriers that count from it, are those of a molecule that has already opened or partly come apart.", "r²SCAN+rVV10": 6.2, "rev-vdW-DF2": 8.3, "optB88-vdW": 4.3}, {"member": "Ru(EtCp)₂ [bis(ethylcyclopentadienyl)ruthenium]", "note": "By r²SCAN+rVV10, on Ru(0001) the precursor binds by 3.2 eV and stays, and is assumed to be taken up at every collision, which is an upper limit, as any barrier on its way in is left out. On Ru(0001) its bound state already has a bond far longer than in the gas, and so is partly reacted. On HfO₂ the precursor is taken up by reacting (O–H* + Ru(EtCp)₂ → O–Ru(EtCp)* + EtCpH), at about 10^-9 s⁻¹. Its calculated uptake is at least tenfold faster on Ru(0001) by r²SCAN+rVV10 and rev-vdW-DF2, but left undecided between the two by optB88-vdW. Its binding on Ru(0001) has these doubts. The bound molecule comes within 2.3 Å of its periodic image, so its energy includes that contact. The bound molecule has a bond far longer than in the gas (Ru–C, by 114%), so it's only loosely called whole. Its binding, and the barriers that count from it, are those of a molecule that has already opened or partly come apart. Its binding on HfO₂ has these doubts. The bound molecule comes within 2.5 Å of its periodic image, so its energy includes that contact.", "r²SCAN+rVV10": 13.0, "rev-vdW-DF2": 14.3}, {"member": "Ru(PhEt)(Et-chd) [(1-ethyl-1,4-cyclohexadiene)(ethylbenzene)ruthenium]", "note": "By r²SCAN+rVV10, on Ru(0001) the precursor binds by 3.4 eV and stays, and is assumed to be taken up at every collision, which is an upper limit, as any barrier on its way in is left out. On Ru(0001) its bound state already has a bond far longer than in the gas, and so is partly reacted. On HfO₂ the precursor is taken up by reacting (O–H* + Ru(PhEt)(Et-chd) → O–Ru(PhEt)(Et-chd·H)*), at about 10^-8 s⁻¹, or at about 10^-3 s⁻¹ if that product, which can fall back, is used up at once. On HfO₂ that reaction may have an easier way than the one that is given, so the rate may be too low. Its calculated uptake is at least tenfold faster on Ru(0001) by all 3 methods. Its binding on Ru(0001) has these doubts. The bound molecule comes within 2.3 Å of its periodic image, so its energy includes that contact. The bound molecule has a bond far longer than in the gas (Ru–C, by 91%), so it's only loosely called whole. Its binding, and the barriers that count from it, are those of a molecule that has already opened or partly come apart. Its binding on HfO₂ has these doubts. The bound molecule comes within 3.0 Å of its periodic image, so its energy includes that contact. Its reaction on HfO₂ has these doubts. On its path the molecule comes near its periodic image, so the values include that contact. A path with a saddle 0.13 eV lower was passed over, for its poorer product or its other stages."}, {"member": "Ru(acac)₂(CO)₂ [bis(acetylacetonato)dicarbonylruthenium]", "note": "By r²SCAN+rVV10, on Ru(0001) the precursor binds by 4.3 eV and stays, and is assumed to be taken up at every collision, which is an upper limit, as any barrier on its way in is left out. On Ru(0001) its bound state already has a bond far longer than in the gas, and so is partly reacted. On HfO₂ the precursor is taken up by reacting (O–H* + Ru(acac)₂(CO)₂ → O–Ru(acac)(CO)₂* + Hacac), at about 10^-3 s⁻¹. On HfO₂ part of that reaction's way has no calculated top, so the rate may be too high. Its calculated uptake is at least tenfold faster on Ru(0001) by all 3 methods. Its binding on Ru(0001) has these doubts. The bound molecule has a bond far longer than in the gas (Ru–O, by 116%), so it's only loosely called whole. Its binding, and the barriers that count from it, are those of a molecule that has already opened or partly come apart. Its binding on HfO₂ has these doubts. D3's coefficients for Ru switch near these structures, by a step of about 0.14 eV for each such atom, so HSE06-D3(BJ)'s values are less sure. Its reaction on HfO₂ has these doubts. Its rate, and any one energy for its whole equation, let the by-product leave as the product takes its settled form, which has more bonds to the face. No barrier to that was searched for, so the rate is an upper limit.", "r²SCAN+rVV10": 7.2, "rev-vdW-DF2": 9.4, "optB88-vdW": 6.1}, {"member": "Ru(acac)₃ [tris(acetylacetonato)ruthenium]", "note": "By r²SCAN+rVV10, on Ru(0001) the precursor binds by 4.9 eV and stays, and is assumed to be taken up at every collision, which is an upper limit, as any barrier on its way in is left out. On Ru(0001) its bound state already has a bond far longer than in the gas, and so is partly reacted. On HfO₂ the precursor is taken up by reacting (O–H* + Ru(acac)₃ → O–Ru(acac)₂* + Hacac), at about 10^-3 s⁻¹. Its calculated uptake is at least tenfold faster on Ru(0001) by all 3 methods. Its binding on Ru(0001) has these doubts. The bound molecule comes within 2.9 Å of its periodic image, so its energy includes that contact. The bound molecule has a bond far longer than in the gas (Ru–O, by 118%), so it's only loosely called whole. Its binding, and the barriers that count from it, are those of a molecule that has already opened or partly come apart.", "r²SCAN+rVV10": 6.6, "rev-vdW-DF2": 10.1, "optB88-vdW": 5.5}, {"member": "Ru(dmpd)₂ [bis(2,4-dimethylpentadienyl)ruthenium]", "note": "By r²SCAN+rVV10, on Ru(0001) the precursor binds by 3.7 eV and stays, and is assumed to be taken up at every collision, which is an upper limit, as any barrier on its way in is left out. On Ru(0001) its bound state already has a bond far longer than in the gas, and so is partly reacted. On HfO₂ the precursor is taken up by reacting (O–H* + Ru(dmpd)₂ → O–Ru(dmpd)* + Hdmpd), at very roughly 10^-2 s⁻¹. On HfO₂ the top is approximate, so the rate is rough. Its calculated uptake is at least tenfold faster on Ru(0001) by r²SCAN+rVV10 and rev-vdW-DF2, but left undecided between the two by optB88-vdW. It's over 1 s⁻¹ on both by optB88-vdW. Its binding on Ru(0001) has these doubts. The bound molecule comes within 2.5 Å of its periodic image, so its energy includes that contact. The bound molecule has a bond far longer than in the gas (Ru–C, by 91%), so it's only loosely called whole. Its binding, and the barriers that count from it, are those of a molecule that has already opened or partly come apart. Its reaction on HfO₂ has these doubts. Its top is the highest structure on the lowest way through all that DFT's search calculated, and may be no true saddle.", "r²SCAN+rVV10": 6.3, "rev-vdW-DF2": 8.6}, {"member": "Ru(tmm)(CO)₃ [tricarbonyl(trimethylenemethane)ruthenium]", "note": "By r²SCAN+rVV10, on Ru(0001) the precursor binds by 4.2 eV and stays, and is assumed to be taken up at every collision, which is an upper limit, as any barrier on its way in is left out. On Ru(0001) its bound state already has a bond far longer than in the gas, and so is partly reacted. On HfO₂ the precursor is taken up by reacting (Ru(tmm)(CO)₃ → Ru(tmm)(CO)₂* + CO), at about 10^-8 s⁻¹, or at about 10^-5 s⁻¹ if the product of another path (O–H* + Ru(tmm)(CO)₃ → O–Ru(CO)₃(tmm·H)*), which can fall back, is used up at once. Its calculated uptake is at least tenfold faster on Ru(0001) by all 3 methods. Its binding on Ru(0001) has these doubts. The bound molecule has a bond far longer than in the gas (Ru–C, by 61%), so it's only loosely called whole. Its binding, and the barriers that count from it, are those of a molecule that has already opened or partly come apart."}, {"member": "RuCpEt(CO)₂ [dicarbonyl(cyclopentadienyl)(ethyl)ruthenium]", "note": "By r²SCAN+rVV10, on Ru(0001) the precursor binds by 3.2 eV and stays, and is assumed to be taken up at every collision, which is an upper limit, as any barrier on its way in is left out. On HfO₂ the precursor is taken up by reacting (O–H* + RuCpEt(CO)₂ → O–RuEt(CO)₂* + CpH), at about 10^-5 s⁻¹. On HfO₂ part of that reaction's way has no calculated top, so the rate may be too high. Its calculated uptake is at least tenfold faster on Ru(0001) by all 3 methods. Its binding on HfO₂ has these doubts. D3's coefficients for Ru switch near these structures, by a step of about 0.10 eV for each such atom, so HSE06-D3(BJ)'s values are less sure. Its reaction on HfO₂ has these doubts. A stretch of its way has no located saddle, and a higher one may lie there.", "r²SCAN+rVV10": 8.8, "rev-vdW-DF2": 10.9, "optB88-vdW": 8.0}, {"member": "RuO₄ [ruthenium tetroxide]", "note": "By r²SCAN+rVV10, on Ru(0001) the precursor binds by 4.8 eV and stays, and is assumed to be taken up at every collision, which is an upper limit, as any barrier on its way in is left out. On HfO₂ the precursor is taken up by reacting (O–H* + RuO₄ → O–RuO₃(OH)*), at under 10^-10 s⁻¹, or at about 10^-4 s⁻¹ if that product, which can fall back, is used up at once. Its calculated uptake is at least tenfold faster on Ru(0001) by all 3 methods. Its binding on Ru(0001) has these doubts. The search for poses also met a reacted state (RuO₄ → RuO₂* + O* + O*) at about -6.7 eV in r²SCAN+rVV10, below the bound molecule and every product on the surface that is given. No path to it is given, so the molecule may be held more firmly than these values and rates suggest. One of its paths starts from a minimum at about -5.3 eV in r²SCAN+rVV10, which lies below the bound molecule but wasn't counted as whole. A molecule that settles there is held more firmly, and may face higher barriers, than is given. Its binding on HfO₂ has these doubts. The single point of the bound molecule has a force of 0.14 eV/Å, where the run that made its structure had 0.03."}]}, {"quantity": "the precursor's binding energy on the first clean surface less that on the second, in eV, which is negative where the first binds it more strongly"}]}